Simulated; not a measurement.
{"material": "amorphous SiO₂/largely crystalline HfO₂ with an oxide layer of 75% Gd and 25% Ba", "family": "dipole layers between amorphous silica and largely crystalline hafnia", "design": {"dopant": "Ba", "codopant": "Gd", "share": 75}, "added_cations_1e14_per_cm2": {"Ba": 1.81, "Gd": 5.44}, "method": "Learned potentials made this structure. NEP89 quenched the two films, and PET-MAD relaxed them, and then, with every mass set to 25 u, melted the middle of the stack at 5000 K, held it at 3200 K for 4.5 ps, cooled it to 1400 K in 9 ps and then to 100 K, and relaxed it. r²SCAN in VASP at 420 eV (PAW, Γ point, dipole correction) then relaxed it for up to 12 steps, towards 0.12 eV/Å. Atoms tagged 0 stayed where the potentials put them, and those tagged 2 moved as one body. A threshold shift is the vacuum step of a blank, which is the same stack with a layer of HfO₂, less this stack's. The learned potential is poor for open 4f shells, so it melted Y in place of Gd, and only the DFT relaxation tells the two apart. There Gd is trivalent, with its 4f electrons held in the core, so their levels are left out of the gap. Our DFT code has no PAW file of Eu, Gd or Yb with 4f in the core, so VASP calculated these cells. The undoped ones are our DFT code's.", "check_against_measurements": "This method missed its check: for six elements, differences between mean shifts were 0.32 V off, where 0.25 was allowed and predicting no change gives 0.44. That supports a large change's direction, and not its size. The other quantities are unchecked. No measured shift was compared for Ba. Measured with Gd alone, in other stacks: about −0.35 V from a cap of unknown dose, though +0.11 V without the gate's silicon overlayer (Caraveo-Frescas et al., Applied Physics Letters, 2012).", "limits": "There is no silicon channel, gate metal or fixed charge, and the layer was put at the interface by hand. The potentials have no explicit long-range electrostatics. PET-MAD's energies favour large dipoles more than r²SCAN's do, so it probably exaggerates differences between layers. The slab's free faces can set its gap. The melt's height is fixed by an assumed volume for each oxide, which the added thickness mostly repeats.", "note": "This is one small glass. Its step scatters from glass to glass by 0.6 to 1.2 V, depending on the layer, so only the mean of many is a prediction. A state's shares are of its weight inside VASP's PAW spheres, and another division would give other shares.", "zero_of_the_shifts": "The blank only adds HfO₂ to HfO₂, which should shift nothing, yet its vacuum step lies 0.26 ± 0.05 V from that of the stack with no layer, for an unknown cause. So the zero of these shifts is unsure by about that much, and those from the blank were mostly more negative than the measured ones.", "threshold_shift_of_all_cells_V": {"mean": -0.857, "standard_error": 0.074, "cells": 128, "mean_from_the_stack_with_no_layer": -0.592}, "r2SCAN": {"vacuum_step_hafnia_less_silica_eV": -1.819, "slab_gap_eV": 3.766, "highest_filled_state_shares": {"Si": 0.0, "O": 0.93, "Hf": 0.02, "Gd": 0.04, "Ba": 0.0}, "lowest_empty_state_shares": {"Si": 0.0, "O": 0.14, "Hf": 0.86, "Gd": 0.0, "Ba": 0.0}, "threshold_shift_V": 1.198, "largest_force_left_eV_per_angstrom": 0.355, "dopants": {"Ba": {"effective_coordination_number": 6.19, "oxygen_bond_angstrom": 2.808, "share_of_its_oxygens_on_Si": 0.46, "share_of_its_oxygens_on_Hf": 0.62}, "Gd": {"effective_coordination_number": 5.19, "oxygen_bond_angstrom": 2.261, "share_of_its_oxygens_on_Si": 0.53, "share_of_its_oxygens_on_Hf": 0.57}}, "Si_O_Si_bridges": 41, "oxygens_on_one_Si": 14, "O_O_bonds": 0}, "structure_from_the_learned_potentials": {"cell_angstrom": [10.5, 10.5, 30.0], "elements": "Si O O Si Si O O O O Si O O O Si O Si O Si O O O O Si O Si Si Si Si O O Si O O O Si Si Si Si O O O O Si O O O Si O O O O O O O O Si O O O O O O O O O Si O Si O Si O Si O O O Hf O O Hf O Hf Hf Hf O O Hf Hf O Hf O O O Hf O Hf O O O O O Hf Hf O O Hf O Hf O O O O O O Hf Hf O O Hf O O O O O Hf O Hf O O O Hf O Hf O O O Hf Hf O O Hf O O O O Gd O O Gd O O O Gd Gd O O O O Ba Ba Gd Gd O O", "tags": "0111101011101010110111000111001100110100100001010011111111011110001000012122112121212112222112111121222122111121111221221211222222122112121121211111111111111111111", "positions_angstrom": [[6.169, 8.598, 8.743], [0.289, 0.4, 12.15], [9.562, 3.044, 10.165], [9.209, 0.396, 11.724], [3.574, 2.065, 17.21], [3.147, 6.063, 6.983], [1.464, 2.516, 13.174], [7.966, 6.501, 6.24], [5.526, 8.072, 10.133], [6.346, 7.522, 11.459], [7.372, 2.937, 15.881], [3.481, 0.656, 8.403], [5.759, 6.024, 11.804], [1.668, 5.991, 7.674], [0.578, 7.634, 13.757], [1.436, 3.488, 6.374], [1.937, 9.444, 16.815], [2.39, 10.318, 15.52], [7.749, 8.847, 8.934], [1.168, 0.15, 14.488], [5.025, 1.386, 10.39], [1.008, 6.206, 11.572], [9.06, 3.06, 6.72], [9.16, 4.525, 7.364], [2.323, 1.757, 8.591], [8.808, 3.262, 11.609], [5.859, 4.494, 11.365], [1.25, 7.411, 10.467], [2.502, 4.258, 5.361], [5.231, 5.897, 5.583], [8.803, 7.826, 9.703], [7.404, 4.038, 11.495], [0.892, 1.212, 9.112], [1.892, 6.64, 9.153], [1.397, 6.423, 13.139], [5.89, 3.423, 16.263], [6.396, 6.218, 6.727], [1.577, 0.911, 12.996], [6.425, 4.864, 7.664], [9.197, 1.808, 7.753], [5.864, 8.474, 12.654], [5.918, 7.503, 7.583], [6.14, 3.351, 7.088], [2.119, 2.193, 7.038], [5.834, 2.175, 8.157], [2.911, 2.797, 9.75], [3.899, 4.96, 6.011], [2.992, 6.632, 13.421], [10.445, 3.09, 5.78], [4.702, 3.563, 6.338], [1.22, 4.98, 14.007], [3.001, 0.353, 12.631], [9.773, 3.975, 12.675], [8.463, 1.787, 12.238], [2.329, 8.422, 11.031], [4.336, 2.876, 10.539], [5.226, 4.118, 9.898], [9.141, 0.511, 10.101], [7.493, 2.953, 6.205], [3.004, 1.24, 15.913], [7.909, 7.321, 10.995], [10.299, 8.208, 10.23], [8.684, 0.307, 15.483], [9.209, 6.753, 8.571], [0.376, 6.528, 6.753], [5.028, 0.92, 8.822], [8.508, 9.767, 12.599], [9.854, 1.72, 9.236], [5.696, 10.062, 8.322], [9.309, 6.097, 7.123], [1.32, 4.409, 7.734], [0.375, 3.572, 13.815], [7.391, 10.078, 22.821], [9.157, 8.72, 20.987], [2.138, 2.342, 24.587], [5.642, 3.714, 23.111], [9.137, 6.183, 20.716], [7.685, 0.818, 18.672], [3.893, 6.297, 24.214], [0.124, 0.713, 18.732], [2.141, 3.712, 23.114], [4.042, 7.474, 20.477], [9.141, 8.964, 23.114], [5.588, 0.98, 20.396], [5.644, 5.152, 24.637], [9.076, 10.014, 19.328], [0.273, 7.376, 20.584], [7.39, 7.552, 22.63], [0.393, 6.299, 24.214], [0.388, 7.551, 22.63], [9.141, 7.593, 24.587], [5.639, 8.725, 20.883], [3.829, 8.126, 16.593], [5.643, 10.402, 24.637], [0.321, 7.072, 17.242], [3.462, 0.998, 18.475], [7.509, 3.467, 19.043], [9.194, 3.436, 20.986], [2.138, 7.592, 24.589], [3.851, 8.575, 18.748], [2.14, 8.963, 23.115], [7.393, 6.299, 24.213], [3.886, 7.551, 22.631], [5.656, 6.22, 20.805], [0.392, 1.049, 24.212], [0.391, 10.076, 22.823], [9.1, 4.753, 19.26], [5.744, 3.453, 21.017], [9.103, 0.89, 20.824], [2.083, 3.516, 20.844], [0.388, 2.3, 22.627], [5.53, 9.149, 16.727], [10.323, 3.02, 15.188], [5.652, 4.722, 19.365], [7.353, 7.366, 20.493], [9.141, 10.402, 24.637], [3.885, 2.3, 22.628], [2.236, 4.407, 18.961], [0.393, 4.828, 22.824], [2.142, 10.401, 24.638], [2.073, 0.922, 20.681], [5.639, 2.344, 24.583], [2.124, 8.391, 20.882], [3.852, 1.97, 20.545], [2.144, 5.151, 24.639], [3.892, 1.05, 24.212], [9.139, 2.344, 24.583], [3.892, 4.827, 22.824], [5.639, 7.593, 24.585], [9.142, 3.714, 23.111], [0.27, 3.418, 18.891], [7.392, 1.05, 24.21], [3.891, 10.076, 22.824], [7.529, 8.663, 18.921], [4.057, 3.35, 19.156], [5.641, 8.964, 23.113], [7.377, 2.061, 20.472], [7.387, 2.303, 22.627], [7.331, 5.976, 19.0], [0.322, 2.075, 20.458], [9.143, 5.152, 24.637], [4.738, 6.682, 15.741], [7.392, 4.829, 22.822], [0.95, 5.997, 19.316], [9.13, 1.99, 16.622], [2.709, 3.478, 17.121], [9.57, 5.566, 17.462], [1.975, 9.927, 19.03], [4.978, 3.747, 14.985], [5.194, 2.082, 16.984], [3.701, 5.828, 19.311], [3.639, 8.69, 12.65], [3.353, 5.147, 15.177], [2.171, 6.572, 16.662], [9.578, 8.005, 16.101], [4.736, 3.431, 12.064], [5.765, 4.65, 17.319], [7.209, 6.893, 16.518], [6.558, 0.685, 14.169], [5.772, 10.056, 18.644], [9.819, 9.271, 14.338], [0.115, 8.472, 18.838], [3.461, 9.278, 14.875]]}, "structure_after_r2SCAN": {"cell_angstrom": [10.5, 10.5, 30.0], "elements": "Si O O Si Si O O O O Si O O O Si O Si O Si O O O O Si O Si Si Si Si O O Si O O O Si Si Si Si O O O O Si O O O Si O O O O O O O O Si O O O O O O O O O Si O Si O Si O Si O O O Hf O O Hf O Hf Hf Hf O O Hf Hf O Hf O O O Hf O Hf O O O O O Hf Hf O O Hf O Hf O O O O O O Hf Hf O O Hf O O O O O Hf O Hf O O O Hf O Hf O O O Hf Hf O O Hf O O O O Gd O O Gd O O O Gd Gd O O O O Ba Ba Gd Gd O O", "tags": "0111101011101010110111000111001100110100100001010011111111011110001000012122112121212112222112111121222122111121111221221211222222122112121121211111111111111111111", "positions_angstrom": [[6.169, 8.598, 8.743], [0.327, 0.621, 12.188], [9.63, 3.078, 10.141], [9.239, 0.536, 11.75], [4.164, 2.486, 16.906], [3.147, 6.063, 6.983], [1.622, 2.863, 12.786], [7.966, 6.501, 6.24], [5.543, 8.098, 10.164], [6.438, 7.531, 11.464], [7.899, 3.71, 15.572], [3.481, 0.656, 8.403], [5.807, 6.052, 11.814], [1.668, 5.991, 7.674], [0.726, 7.922, 13.807], [1.436, 3.488, 6.374], [2.499, 9.896, 16.542], [2.879, 10.772, 15.23], [7.749, 8.847, 8.934], [1.564, 0.617, 14.335], [5.066, 1.385, 10.387], [1.001, 6.508, 11.551], [9.06, 3.06, 6.72], [9.16, 4.525, 7.364], [2.323, 1.757, 8.591], [8.88, 3.392, 11.574], [5.895, 4.518, 11.353], [1.264, 7.588, 10.346], [2.502, 4.258, 5.361], [5.231, 5.897, 5.583], [8.832, 7.861, 9.668], [7.462, 4.125, 11.394], [0.892, 1.212, 9.112], [1.892, 6.64, 9.153], [1.528, 6.772, 13.057], [6.368, 3.965, 15.929], [6.396, 6.218, 6.727], [1.72, 1.252, 12.756], [6.425, 4.864, 7.664], [9.197, 1.808, 7.753], [6.055, 8.565, 12.613], [5.918, 7.503, 7.583], [6.14, 3.351, 7.088], [2.119, 2.193, 7.038], [5.834, 2.175, 8.157], [2.933, 2.786, 9.754], [3.899, 4.96, 6.011], [3.135, 7.047, 13.189], [10.445, 3.09, 5.78], [4.702, 3.563, 6.338], [1.433, 5.287, 13.837], [3.072, 0.664, 12.208], [9.842, 4.186, 12.6], [8.52, 1.937, 12.241], [2.331, 8.657, 10.801], [4.354, 2.872, 10.56], [5.216, 4.136, 9.903], [9.129, 0.549, 10.132], [7.493, 2.953, 6.205], [3.617, 1.65, 15.596], [7.981, 7.314, 10.967], [10.317, 8.355, 10.085], [8.895, 0.733, 15.477], [9.209, 6.753, 8.571], [0.376, 6.528, 6.753], [5.028, 0.92, 8.822], [8.625, 9.906, 12.682], [9.854, 1.72, 9.236], [5.696, 10.062, 8.322], [9.309, 6.097, 7.123], [1.32, 4.409, 7.734], [0.607, 3.877, 13.603], [8.008, 10.484, 22.505], [9.776, 9.136, 20.696], [2.754, 2.748, 24.27], [6.258, 4.119, 22.795], [9.739, 6.612, 20.381], [8.273, 1.226, 18.434], [4.51, 6.703, 23.898], [0.722, 1.124, 18.522], [2.758, 4.118, 22.797], [4.642, 7.879, 20.176], [9.757, 9.37, 22.798], [6.179, 1.422, 20.096], [6.26, 5.558, 24.321], [9.674, 10.415, 19.05], [0.876, 7.783, 20.287], [8.006, 7.958, 22.313], [1.01, 6.705, 23.898], [1.005, 7.957, 22.313], [9.758, 7.999, 24.271], [6.23, 9.137, 20.574], [4.348, 8.556, 16.243], [6.259, 10.808, 24.32], [0.854, 7.476, 17.009], [4.093, 1.413, 18.167], [8.141, 3.834, 18.674], [9.774, 3.854, 20.683], [2.755, 7.998, 24.273], [4.472, 8.911, 18.41], [2.757, 9.369, 22.799], [8.009, 6.704, 23.897], [4.502, 7.957, 22.314], [6.256, 6.652, 20.495], [1.008, 1.455, 23.895], [1.008, 10.482, 22.507], [9.678, 5.155, 18.963], [6.375, 3.886, 20.702], [9.691, 1.304, 20.542], [2.699, 3.948, 20.568], [1.004, 2.706, 22.311], [6.015, 9.639, 16.332], [10.77, 3.255, 15.015], [6.201, 5.156, 19.076], [7.956, 7.764, 20.183], [9.758, 10.808, 24.321], [4.501, 2.706, 22.312], [2.806, 4.811, 18.687], [1.009, 5.234, 22.508], [2.758, 10.807, 24.322], [2.691, 1.379, 20.391], [6.255, 2.749, 24.266], [2.741, 8.794, 20.595], [4.455, 2.403, 20.249], [2.76, 5.556, 24.322], [4.508, 1.455, 23.896], [9.755, 2.749, 24.267], [4.508, 5.233, 22.507], [6.255, 7.999, 24.269], [9.758, 4.12, 22.795], [0.878, 3.845, 18.644], [8.008, 1.456, 23.894], [4.507, 10.482, 22.508], [8.131, 9.064, 18.651], [4.638, 3.762, 18.859], [6.257, 9.37, 22.796], [7.978, 2.477, 20.165], [8.003, 2.709, 22.31], [7.91, 6.35, 18.715], [0.913, 2.48, 20.169], [9.759, 5.558, 24.321], [5.215, 7.119, 15.382], [8.009, 5.235, 22.505], [1.546, 6.428, 18.999], [9.409, 2.507, 16.492], [3.259, 3.874, 16.859], [10.15, 5.943, 17.174], [2.579, 10.327, 18.77], [5.418, 4.236, 14.674], [5.78, 2.558, 16.63], [4.263, 6.212, 19.093], [3.86, 9.024, 12.233], [3.746, 5.582, 14.872], [2.703, 7.054, 16.392], [10.0, 8.524, 16.133], [4.801, 3.432, 12.075], [6.193, 5.136, 17.053], [7.768, 7.148, 16.125], [6.657, 0.744, 14.174], [6.378, 10.448, 18.334], [10.142, 9.777, 14.353], [0.713, 8.886, 18.582], [3.901, 9.726, 14.508]]}, "run_times": ["melt and quench of 2 cells with the learned potential PET-MAD, 64 runs (163 atoms): 2,073 to 5,103 s each on 4 vCPUs (AMD EPYC, Intel Xeon).", "r²SCAN relaxation in VASP, 128 runs (163 atoms): 1,079 to 4,768 s each on 16 vCPUs (AMD EPYC, Intel Xeon).", "HSE06 single point in VASP, 4 runs (163 atoms): 1,829 to 2,457 s each on 16 vCPUs (AMD EPYC, Intel Xeon)."]}